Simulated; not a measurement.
{"formula": "TaHSe", "space_group": "P-3m1", "property": "relaxed structure and formation energy", "method": {"name": "r²SCAN+rVV10", "program": "dft", "known_error": "On layered crystals in our tests, it missed measured formation enthalpies by 0.08 eV per atom and volumes by 1.9% on average. Its competing phases and elements may have used any of our builds. Put on one zero, their energies agreed within 0.13 meV per atom in nine of ten, but about one magnetic run in fifty ended in another state."}, "notes": ["A learned potential took the relaxation's first steps, and DFT finished it. No distortion of lower symmetry was looked for, except any that an order of spins or orbitals brings, so the crystal may be unstable against one.", "The values with spin–orbit coupling rest on a further run, with no atom moved. All the others leave it out.", "The hull is built from a list of measured and predicted phases of these elements, in the same method. Most of those were relaxed by a learned potential and then loosely by DFT, which in a few left the potential's cell as it was.", "In our tests the cohesive energies of 22 transition metals missed by 0.4 eV per atom on average, and a compound carries its elements' errors in proportion.", "The states at the Fermi level are averaged over about 0.1 eV.", "The formation energy leaves out zero-point energy, which matters with so much hydrogen.", "The formation energy is relative to bcc Ta, H₂ molecules and trigonal Se.", "Our list of phases has no other structure of this formula, so none was compared."], "structure": {"cell": {"a": 3.288, "c": 9.38}, "sites": [["Ta", "2d", "1/3", "2/3", 0.138], ["H", "2c", 0, 0, 0.101], ["Se", "2d", "1/3", "2/3", 0.676]], "relaxed_in": "r²SCAN+rVV10", "before_relaxation": {"source": "a calculated one from the Alexandria database", "space_group": "P-3m1", "cell": {"a": 3.303, "c": 9.734}, "sites": [["Ta", "2d", "1/3", "2/3", 0.1337], ["H", "2c", 0, 0, 0.0963], ["Se", "2d", "1/3", "2/3", 0.685]]}}, "values": {"formation_energy_eV_per_atom": -0.611, "energy_above_hull_meV_per_atom": 36, "cohesive_energy_eV_per_atom": 5.07, "band_gap_eV": 0.0, "states_at_fermi_level_per_eV_per_atom": 0.15, "unenhanced_sommerfeld_coefficient_mJ_per_K2_per_mol_of_atoms": 0.36, "density_g_per_cm3": 9.87, "volume_Å3_per_atom": 14.63, "magnetic_order": "none", "formation_energy_with_spin_orbit_eV_per_atom": -0.61, "band_gap_with_spin_orbit_eV": 0.0, "states_at_fermi_level_with_spin_orbit_per_eV_per_atom": 0.16, "dimensions_of_bonding": 2, "is_polar": false, "nearest_neighbours_Å": {"H–H": 1.89, "Ta–H": 1.93, "Ta–Se": 2.58}, "neighbours": {"Ta": "3 H at 1.93 Å and 3 Se at 2.58 Å", "H": "1 H at 1.89 Å and 3 Ta at 1.93 Å", "Se": "3 Ta at 2.58 Å"}, "shortest_distances_of_other_pairs_Å": {"Ta–Ta": 3.21}, "lowest_mixture_of_other_formulas": [{"formula": "TaHSe2", "space_group": "R3m", "share_of_atoms": 0.667, "formation_energy_eV_per_atom": -0.858, "structure_is_from": "Alexandria"}, {"formula": "TaH", "space_group": "Cccm", "share_of_atoms": 0.333, "formation_energy_eV_per_atom": -0.225, "structure_is_from": "OQMD"}], "energy_above_that_mixture_meV_per_atom": 36}, "notes_on_the_results": {"notes": ["Through its 3 H and 3 Se, Ta shares edges with 6 Ta.", "The strongest bonds, judged by their lengths, form layers, and the shortest contact between those is Se–Se at 3.81 Å.", "The relaxed crystal is itself among the listed phases, one from Alexandria.", "No lower state came from starting with parallel spins.", "It has no gap, as the valence and conduction bands overlap, by at least 0.26 eV.", "With spin–orbit coupling it has no gap, as the valence and conduction bands overlap by at least 0.28 eV. Without it there is none, as they overlap by at least 0.26 eV. The two overlaps come from different k-points, so a change in them needn't all be the coupling's."]}, "run_times": {"relaxation_and_ground_state": ["The learned potential PET-MAD, first guess at the structure, which DFT may not use (6 atoms): 10 s on 4 vCPUs (Intel Xeon).", "r²SCAN+rVV10 single point, 4 runs (6 atoms): from 4 s (144 k-points, spin-polarised) to 8 s (432 k-points, spin-polarised, light settings) on 4 vCPUs (Intel Xeon), summing to 26 s.", "r²SCAN+rVV10 relaxation, 2 runs (6 atoms): 12 s (1,125 k-points, 4 steps) and 15 s (484 k-points, 8 steps) on 16 vCPUs (Intel Xeon).", "r²SCAN+rVV10 single point with band energies, 2 runs (6 atoms, 576 k-points): 6 s (bands at 298 k-points) and 11 s (bands at 1,008 k-points) on 16 vCPUs (Intel Xeon).", "r²SCAN+rVV10 single point with band energies (6 atoms, 576 k-points, bands at 24 k-points): 11 s on 4 vCPUs (Intel Xeon).", "r²SCAN+rVV10 single point with density of states (6 atoms, 225 k-points, 1,800-point k-mesh for the density of states): 9 s on 4 vCPUs (Intel Xeon).", "r²SCAN+rVV10+SOC single point with density of states (6 atoms, 225 k-points, 1,800-point k-mesh for the density of states): 12 s on 16 vCPUs (Intel Xeon).", "r²SCAN+rVV10+SOC single point with band energies (6 atoms, 225 k-points, bands at 11 k-points): 6 s on 16 vCPUs (Intel Xeon).", "Together these used 20 vCPU-minutes."]}}